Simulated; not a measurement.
{"material": "R-3 Mo₃Te₄(01-12) on Pm-3m ThRh₃(110)", "family": "joints between two conductors", "design": {"substrate": "ThRh3", "film": "Mo3Te4", "fit": 1}, "method": "One abrupt interface between two stoichiometric slabs in vacuum, at 0 K, with the film strained to the substrate. Indices are on the axes of each space group's standard setting. Each crystal was relaxed beforehand in r²SCAN+rVV10 in VASP. The learned potential PET-MAD ranked its faces and endings, and with D3 chose the arrangement, and but for magnetic metals and some other magnets set the film's thinning and inner displacements and each slab's far face, which DFT holds as they are. r²SCAN+rVV10 in our DFT code (PAW, 480 eV, dipole correction) relaxed up to 6 Å on each side of the interface, and the same atoms of each slab alone, for up to three pairs of endings. The values are those of the pair with the highest work of separation less the cost of its two cuts, which is the potential's less what the bare slabs gain in DFT.", "check_against_measurements": {"summary": "The works were compared with published values for 30 pairs. The 6 pairs of solid elements, whose values rest on estimated surface energies, were 0.27 J/m² off (root mean square), but the 24 of a metal on a carbide, nitride or boride, mostly measured as liquid drops and then raised by 28% (the median by which the solid metals' calculated surface energies exceed their liquids' measured surface tensions), were 1.3 J/m² too high on average, and their differences hardly beat predicting none (1.15 against 1.26 J/m²). The work functions of 41 faces, nearly all of elements, were 0.31 eV off, and 0.11 eV too low on average. Works between other compounds, and the distance, are unchecked. About a fifth of the library was added after this comparison: most of its magnets, ordered alloys and semimetals, every crystal of over 24 atoms, and those with Pr, Nd or a noble gas.", "properties": {"work of separation": {"bar": "missed, with an error in a change of 1.18 J/m², against a bar of 0.45 and 1.44 for predicting no change", "least_change_taken_as_resolved": "1.45 J/m²"}, "contact potential": {"bar": "missed, with an error in a change of 0.41 eV, against a bar of 0.30 and 0.82 for predicting no change", "least_change_taken_as_resolved": "0.45 eV"}}}, "warnings": ["Nothing tests how far the two crystals would react in time, or whether this interface could be grown. Other faces, endings or oxygen contents can give very different values."], "caution": "Some of these results are doubtful; see the notes after them.", "substrate": {"formula": "ThRh3", "space_group": "Pm-3m", "lattice_lengths_A": [4.095, 4.095, 4.095], "face": "(110)", "cells_in_the_ending": 1, "outer_planes_before_relaxing": "Rh, ThRh at 1.4 Å, Rh₂ at 2.9 Å (the cut goes through a plane of Rh₂, and leaves it partly filled, with Rh)", "on_the_relaxed_bare_face": "each element's outermost atom lies at a depth of 0.0 Å for Rh and 0.9 Å for Th", "bare_work_function_eV": 3.95}, "film": {"formula": "Mo3Te4", "space_group": "R-3", "lattice_lengths_A": [10.278, 10.278, 11.773], "face": "(01-12)", "cells_in_the_ending": 1, "outer_planes_before_relaxing": "Te, Te at 0.4 Å, Mo at 1.2 Å, Mo at 1.8 Å (the cut goes through a plane of Te₂, and leaves it partly filled, with Te)", "on_the_relaxed_bare_face": "each element's outermost atom lies at a depth of 0.0 Å for Te and 1.2 Å for Mo", "note": "The lattice lengths are the unstrained crystal's, and the bare levels the strained film's.", "bare_work_function_eV": 5.25}, "fit": "1 cell of Mo₃Te₄(01-12) on 3 of ThRh₃(110), with [01-1-1] along [1-11], in 71.1 Å² and 90 atoms; the film is strained by −0.3% and −2.4% in the plane and +1.9% along its normal", "values": {"work_of_separation_J_per_m2": 2.06, "shortest_distance_across_A": 2.51, "contact_potential_eV": 1.3}, "standard_errors": {}, "definitions": {"work_of_separation_J_per_m2": "The energy to part the interface into two relaxed slabs, with the film still strained.", "shortest_distance_across_A": "The shortest distance between an atom of the substrate and one of the film.", "contact_potential_eV": "The film's work function less the substrate's, on the bare faces that join."}, "search": ["the learned potential PET-MAD, with D3's dispersion, relaxed 64 placings of 3 pairs of endings, and has a work of separation of 2.12 J/m² for this one", "ThRh₃ ends, before relaxing and in one cell of its face, in Rh, ThRh at 1.4 Å, Rh₂ at 2.9 Å (the cut goes through a plane of Rh₂, and leaves it partly filled, with Rh)", "Mo₃Te₄ ends, before relaxing and in one cell of its face, in Te, Te at 0.4 Å, Mo at 1.2 Å, Mo at 1.8 Å (the cut goes through a plane of Te₂, and leaves it partly filled, with Te)"], "other_endings": ["in the same DFT with ThRh₃ ending in Rh₂, ThRh at 1.4 Å, Rh₂ at 2.9 Å, which ranks 0.07 J/m² behind: contact potential +0.96 eV and work of separation 1.95 J/m², with a bare work function of 4.29 eV for ThRh₃ and Mo–Rh nearest across (its joined cell's furthest atom, of Rh, moved 2.86 Å; less sure, for a rearranged joined cell)", "in the same DFT with ThRh₃ ending in ThRh, Rh₂ at 1.4 Å, ThRh at 2.9 Å, which ranks 0.19 J/m² behind: contact potential +1.97 eV and work of separation 1.83 J/m², with a bare work function of 3.28 eV for ThRh₃ and Mo–Rh nearest across (its joined cell's furthest atom, of Te, moved 3.29 Å; less sure, for a rearranged joined cell and the start of a reaction or of mixing)"], "bonding": "shortest distance across 2.51 Å (Te–Rh, the film's atom first); contacts within 1.17 times their covalent radii and 0.7 Å of both atoms' shortest: Te–Rh 15.5 per nm² at 2.51–2.95 Å, Mo–Rh 9.8 per nm² at 2.65–3.25 Å, Mo–Th 1.4 per nm² at 3.27 Å", "structure": {"cell_A": [[4.095, 5.791, 0.0], [-8.19, 5.791, 0.0], [0.0, 0.0, 40.32]], "symbols": "Rh Th Rh Rh Rh Th Rh Rh Rh Th Rh Rh Rh Th Rh Rh Rh Th Rh Rh Rh Th Rh Rh Rh Th Rh Rh Rh Th Rh Rh Rh Th Rh Rh Rh Th Rh Rh Rh Th Rh Rh Rh Th Rh Rh Te Te Mo Mo Te Te Mo Mo Te Te Mo Mo Te Te Te Te Mo Mo Te Te Mo Mo Te Te Mo Mo Te Te Te Te Mo Mo Te Te Mo Mo Te Te Mo Mo Te Te", "substrate_atoms": 48, "positions_from_the_learned_potential_A": [[-2.05, 6.96, 6.99], [-4.09, 8.83, 7.89], [-4.1, 5.86, 8.12], [-2.05, 10.13, 9.4], [-2.05, 7.32, 9.55], [-4.09, 5.78, 10.93], [-4.1, 8.69, 10.88], [-2.05, 7.24, 12.34], [-2.05, 10.13, 12.34], [-4.07, 8.66, 13.81], [-4.1, 5.79, 13.82], [-2.11, 10.16, 15.21], [-2.1, 7.16, 15.27], [-4.39, 5.87, 16.75], [-5.03, 8.76, 16.99], [-2.58, 8.66, 17.38], [-6.14, 6.96, 6.99], [0.0, 3.03, 7.89], [-0.0, 0.07, 8.12], [2.05, 4.34, 9.4], [-6.14, 7.32, 9.55], [-4.09, 11.57, 10.93], [-0.0, 2.9, 10.88], [-6.14, 7.24, 12.34], [2.05, 4.34, 12.34], [0.0, 2.93, 13.73], [-0.01, 0.01, 13.8], [2.08, 4.44, 15.12], [-6.2, 7.17, 15.16], [-4.1, 11.52, 16.83], [0.28, 2.89, 16.72], [2.0, 4.84, 18.66], [2.05, 6.96, 6.99], [-4.09, 3.03, 7.89], [-0.0, 5.86, 8.12], [-2.05, 4.34, 9.4], [-2.05, 1.53, 9.55], [0.0, 5.78, 10.93], [-4.1, 2.9, 10.88], [2.05, 7.24, 12.34], [-2.05, 4.34, 12.34], [-4.09, 2.91, 13.69], [-0.0, 5.83, 13.8], [-2.03, 4.45, 15.27], [-1.93, 1.51, 15.24], [0.29, 5.83, 16.65], [-0.13, 8.69, 16.44], [-2.06, 5.84, 18.05], [-0.34, 7.07, 33.33], [-3.52, 5.07, 32.91], [-2.45, 2.69, 32.07], [-0.8, 8.99, 31.45], [2.92, 6.19, 31.24], [-0.21, 3.94, 31.06], [0.26, 6.74, 30.65], [-2.84, 4.6, 30.28], [-2.41, 7.4, 29.9], [-5.56, 5.3, 29.78], [-1.85, 2.31, 29.4], [-0.25, 8.75, 28.8], [-4.69, 9.63, 28.34], [0.51, 1.9, 27.94], [0.69, 6.25, 28.0], [-2.29, 4.32, 27.6], [-6.74, 5.2, 27.16], [3.06, 5.82, 26.51], [-1.43, 8.66, 26.2], [-4.59, 6.54, 26.11], [-4.08, 9.31, 25.68], [1.0, 1.42, 25.31], [1.51, 4.19, 24.88], [-1.65, 2.07, 24.79], [-6.14, 4.91, 24.48], [3.66, 5.53, 23.83], [-0.83, 6.39, 23.36], [-3.77, 4.42, 23.0], [-3.57, 8.85, 23.07], [-6.57, 6.89, 22.64], [1.24, 7.74, 22.19], [-1.24, 8.42, 21.56], [2.3, 5.22, 21.33], [-0.77, 3.3, 21.13], [-0.28, 6.04, 20.7], [-3.33, 4.01, 20.36], [-3.05, 6.81, 20.22], [-6.06, 4.55, 19.59], [1.84, 7.31, 19.61], [-0.56, 8.02, 19.02], [-6.57, 7.96, 18.86], [-2.05, 3.29, 17.66]], "relaxed_positions_A": [[-2.05, 6.96, 6.99], [-4.09, 8.83, 7.89], [-4.1, 5.86, 8.12], [-2.05, 10.13, 9.4], [-2.05, 7.32, 9.55], [-4.09, 5.78, 10.93], [-4.1, 8.69, 10.88], [-2.05, 7.24, 12.34], [-2.05, 10.13, 12.34], [-4.09, 8.68, 13.81], [-4.12, 5.82, 13.83], [-2.11, 10.13, 15.23], [-2.05, 7.2, 15.24], [-4.41, 5.87, 16.76], [-5.03, 8.81, 16.97], [-2.55, 8.66, 17.39], [-6.14, 6.96, 6.99], [0.0, 3.03, 7.89], [-0.0, 0.07, 8.12], [2.05, 4.34, 9.4], [-6.14, 7.32, 9.55], [-4.09, 11.57, 10.93], [-0.0, 2.9, 10.88], [-6.14, 7.24, 12.34], [2.05, 4.34, 12.34], [-0.02, 2.93, 13.74], [-0.01, 0.02, 13.86], [2.04, 4.44, 15.08], [-6.21, 7.18, 15.2], [-4.17, 11.5, 16.85], [0.35, 2.97, 16.78], [1.95, 4.76, 18.66], [2.05, 6.96, 6.99], [-4.09, 3.03, 7.89], [-0.0, 5.86, 8.12], [-2.05, 4.34, 9.4], [-2.05, 1.53, 9.55], [0.0, 5.78, 10.93], [-4.1, 2.9, 10.88], [2.05, 7.24, 12.34], [-2.05, 4.34, 12.34], [-4.08, 2.92, 13.7], [-0.02, 5.83, 13.81], [-2.07, 4.51, 15.27], [-1.94, 1.54, 15.29], [0.27, 5.87, 16.69], [-0.13, 8.72, 16.48], [-2.11, 5.86, 18.07], [-0.32, 7.05, 33.4], [-3.5, 5.04, 32.98], [-2.44, 2.67, 32.14], [-0.79, 8.97, 31.51], [2.93, 6.17, 31.3], [-0.19, 3.92, 31.12], [0.28, 6.72, 30.71], [-2.82, 4.58, 30.34], [-2.4, 7.38, 29.96], [-5.54, 5.27, 29.84], [-1.84, 2.28, 29.46], [-0.24, 8.73, 28.86], [-4.68, 9.6, 28.4], [0.52, 1.87, 28.0], [0.7, 6.22, 28.06], [-2.28, 4.3, 27.66], [-6.72, 5.18, 27.22], [3.07, 5.8, 26.58], [-1.41, 8.64, 26.27], [-4.57, 6.52, 26.17], [-4.07, 9.29, 25.74], [1.02, 1.4, 25.38], [1.52, 4.17, 24.94], [-1.64, 2.04, 24.85], [-6.12, 4.89, 24.54], [3.67, 5.5, 23.89], [-0.79, 6.34, 23.39], [-3.79, 4.38, 22.99], [-3.55, 8.81, 23.14], [-6.57, 6.87, 22.72], [1.25, 7.69, 22.19], [-1.24, 8.36, 21.59], [2.33, 5.16, 21.31], [-0.73, 3.23, 21.13], [-0.25, 5.98, 20.72], [-3.3, 3.93, 20.34], [-3.06, 6.76, 20.29], [-6.05, 4.49, 19.63], [1.81, 7.28, 19.62], [-0.62, 7.94, 19.06], [-6.47, 7.86, 18.83], [-2.03, 3.3, 17.64]], "largest_force_eV_per_A": 0.064}, "notes_on_the_results": {"warnings": ["The joined cell has rearranged, moving an atom of Rh in ThRh₃ by 1.7 Å and an atom of Te in Mo₃Te₄ by 3.9 Å, and another search could end elsewhere.", "The crystals have begun to react or mix, and the values include that. These atoms have lost at least half of their shortest bonds to their own crystal, and are bonded to the other: 1 Te of Mo₃Te₄ (from Mo to Rh).", "Alone, the slab of ThRh₃ has rearranged, moving an atom of Rh by 3.0 Å. Its bare levels are that slab's, and the work is measured against it."]}, "run_times": ["structure search with the learned potential PET-MAD and D3 (90 atoms): 321 s on 16 vCPUs (AMD EPYC).", "r²SCAN+rVV10 relaxation of a slab in our DFT code, 7 runs (42 to 90 atoms): 38 to 576 s each on 16 vCPUs (AMD EPYC, Intel Xeon).", "r²SCAN+rVV10 single point of a slab in our DFT code, 7 runs (42 to 90 atoms): 50 to 405 s each on 16 vCPUs (AMD EPYC, Intel Xeon)."]}